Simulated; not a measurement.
{"formula": "Hf2TaRh5", "space_group": "Pbam", "property": "relaxed structure and formation energy", "method": {"name": "r²SCAN", "program": "dft", "known_error": "On alloys and other crystals with few anions or none in our tests, it missed measured formation enthalpies by 0.05 eV per atom and volumes by 1.5% on average. Its competing phases and elements may have used any of our builds. Put on one zero, their energies agreed within 0.13 meV per atom in nine of ten, but about one magnetic run in fifty ended in another state."}, "notes": ["A learned potential took the relaxation's first steps, and DFT finished it. No distortion of lower symmetry was looked for, except any that an order of spins or orbitals brings, so the crystal may be unstable against one.", "The values with spin–orbit coupling rest on a further run, with no atom moved. All the others leave it out.", "The hull is built from a list of measured and predicted phases of these elements, in the same method. Most of those were relaxed by a learned potential and then loosely by DFT, which in a few left the potential's cell as it was.", "In our tests the cohesive energies of 22 transition metals missed by 0.4 eV per atom on average, and a compound carries its elements' errors in proportion.", "The states at the Fermi level are averaged over about 0.1 eV.", "A label such as Rh1 counts that element's sites, in the structure's order.", "The formation energy is relative to hcp Hf, bcc Ta and fcc Rh.", "Our list of phases has no other structure of this formula, so none was compared."], "structure": {"cell": {"a": 5.542, "b": 10.814, "c": 4.236}, "sites": [["Hf", "4g", 0.1616, 0.3544, 0], ["Ta", "2b", 0, 0, 0.5], ["Rh", "2d", 0, 0.5, 0.5], ["Rh", "4g", 0.1815, 0.1036, 0], ["Rh", "4h", 0.093, 0.7619, 0.5]], "relaxed_in": "r²SCAN", "before_relaxation": {"source": "a guess, made by putting other elements into another crystal's structure, and relaxing or resizing it with learned potentials", "space_group": "Pbam", "cell": {"a": 5.571, "b": 10.837, "c": 4.228}, "sites": [["Hf", "4g", 0.1577, 0.354, 0], ["Ta", "2b", 0, 0, 0.5], ["Rh", "2d", 0, 0.5, 0.5], ["Rh", "4g", 0.1809, 0.1029, 0], ["Rh", "4h", 0.0921, 0.7627, 0.5]]}}, "values": {"formation_energy_eV_per_atom": -0.857, "energy_above_hull_meV_per_atom": 0, "cohesive_energy_eV_per_atom": 6.84, "band_gap_eV": 0.0, "states_at_fermi_level_per_eV_per_atom": 0.32, "unenhanced_sommerfeld_coefficient_mJ_per_K2_per_mol_of_atoms": 0.76, "density_g_per_cm3": 13.77, "volume_Å3_per_atom": 15.87, "magnetic_order": "none", "formation_energy_with_spin_orbit_eV_per_atom": -0.862, "band_gap_with_spin_orbit_eV": 0.0, "states_at_fermi_level_with_spin_orbit_per_eV_per_atom": 0.32, "dimensions_of_bonding": 3, "is_polar": false, "nearest_neighbours_Å": {"Ta–Rh": 2.6, "Hf–Rh": 2.7}, "neighbours": {"Hf": "10 Rh at 2.70 to 2.92 Å and 2 Ta at 3.24 Å", "Ta": "8 Rh (4 at 2.60, 2 at 2.63 and 2 at 2.77 Å) and 4 Hf at 3.24 Å", "Rh1": "2 Ta at 2.77 Å, 4 Hf at 2.79 Å and 6 Rh (2 at 2.88 and 4 at 2.98 Å) [cuboctahedron]", "Rh2": "2 Ta at 2.60 Å, 4 Hf at 2.70 to 2.92 Å and 7 Rh at 2.98 to 3.01 Å", "Rh3": "1 Ta at 2.63 Å, 4 Hf (2 at 2.71 and 2 at 2.84 Å) and 7 Rh at 2.78 to 3.00 Å"}, "shortest_distances_of_other_pairs_Å": {"Hf–Hf": 3.57}, "lowest_mixture_of_other_formulas": [{"formula": "Hf3Rh5", "space_group": "Pbam", "share_of_atoms": 0.667, "formation_energy_eV_per_atom": -0.945, "structure_is_from": "the Materials Project"}, {"formula": "TaRh2", "space_group": "I4_1/amd", "share_of_atoms": 0.3, "formation_energy_eV_per_atom": -0.633, "structure_is_from": "our own calculations"}, {"formula": "Ta3Rh", "space_group": "Pm-3n", "share_of_atoms": 0.033, "formation_energy_eV_per_atom": -0.364, "structure_is_by_analogy": true}], "energy_above_that_mixture_meV_per_atom": -25}, "notes_on_the_results": {"notes": ["The relaxed crystal is itself among the listed phases, one built by analogy with a form of Hf₂Rh₅Sb.", "No lower state came from starting with parallel spins."]}, "run_times": {"relaxation_and_ground_state": ["The learned potential PET-MAD, first guess at the structure, which DFT may not use (16 atoms): 11 s on 4 vCPUs (Intel Xeon).", "r²SCAN single point, 2 runs (16 atoms): 32 s (40 k-points, spin-polarised) and 34 s (140 k-points, light settings) on 4 vCPUs (Intel Xeon).", "r²SCAN single point, 3 runs (16 atoms): from 12 s (140 k-points, spin-polarised, light settings) to 19 s (378 k-points) on 16 vCPUs (Intel Xeon), summing to 49 s.", "r²SCAN relaxation (16 atoms, 168 k-points, 5 steps): 33 s on 16 vCPUs (Intel Xeon).", "r²SCAN single point with band energies (16 atoms, 180 k-points, bands at 158 k-points): 33 s on 16 vCPUs (Intel Xeon).", "r²SCAN single point with density of states (16 atoms, 108 k-points, 864-point k-mesh for the density of states): 25 s on 16 vCPUs (Intel Xeon).", "r²SCAN+SOC single point with density of states (16 atoms, 108 k-points, 864-point k-mesh for the density of states): 2.5 min on 16 vCPUs (Intel Xeon).", "Together these used 82 vCPU-minutes."]}}